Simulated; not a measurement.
{"formula": "Bi2O2Se", "space_group": "I4/mmm", "property": "the gap's shift by zero-point motion and by warming, and its slope", "method": {"name": "the gap with temperature, starting from the crystal as relaxed in r²SCAN", "program": "VASP 6.6.1; our DFT code; the learned potential PET-OMAD", "settings": {"functional": "r2SCAN"}, "run_in": "r²SCAN", "in_general": "Second-order perturbation theory (Allen, Heine and Cardona, non-adiabatic) shifts the ground state's band edges by PBEsol's or r²SCAN's harmonic phonons, corrected for long polar waves. Thermal expansion comes from a learned potential, which relaxes the crystal itself, and its effect from the ground state's method. Anharmonicity, spin–orbit coupling and excitons are omitted. PBE's zero-point shifts mostly lie within 25% of measured ones (Miglio and others, 2020), and slopes are usually too gentle. A run that names no functional takes r²SCAN where the tool allows that for the crystal, and otherwise PBEsol. In our tests on 15 crystals, r²SCAN's zero-point shifts were 40% over measured ones at the median. PBEsol's shifts are ABINIT's or Quantum ESPRESSO 7.5's, with our own pseudopotentials. r²SCAN's are VASP's, from displaced supercells. Our scripts join the sums and work out α, the expansion, supercells' force constants and, outside ABINIT, the longest waves."}, "structure": {"cell": {"a": 3.893, "c": 12.287}, "sites": [["Bi", "4e", 0, 0, 0.3524], ["O", "4d", 0, 0.5, 0.25], ["Se", "2a", 0, 0, 0]], "relaxed_in": "r²SCAN", "starting_structure": "a calculated one from the Materials Project"}, "values": {"zero-point_shift_of_the_gap_with_r²SCAN's_phonons_in_meV": null, "shift_of_the_gap_at_300_K_from_the_static_crystal's_with_r²SCAN's_phonons_in_meV": null, "change_of_the_gap_with_temperature_near_300_K_with_r²SCAN's_phonons_in_meV/K": null, "change_of_the_gap_with_temperature_near_300_K_at_a_fixed_lattice_with_r²SCAN's_phonons_in_meV/K": 0.062, "zero-point_shift_of_the_gap_at_a_fixed_lattice_with_r²SCAN's_phonons_in_meV": -107, "shift_of_the_gap_at_300_K_at_a_fixed_lattice_with_r²SCAN's_phonons_in_meV": -67, "band_gap_at_300_K_with_r²SCAN's_phonons_in_eV": null, "Fröhlich_coupling_α_of_the_more_strongly_coupled_carrier_with_r²SCAN's_phonons": 1.9}, "notes_on_the_results": {"notes": ["The gap with temperature, by the non-adiabatic theory of Allen, Heine and Cardona in VASP, with r²SCAN's electrons and harmonic phonons in the ground state's own cell. Between the ground state's band edges this calculation has a gap of 0.84 eV.", "At a fixed lattice, zero-point motion moves the valence edge (at the zone-boundary point k = (0.5, 0, 0.5)) by +73 meV and the conduction edge (at Γ) by −34, and so the gap by −107. At 300 K these are +78, +11 and −67 meV.", "For comparison, the long-range field of polar phonons alone would bind a hole by 63 meV (α = 1.9, with ⟨√m⟩² = 0.94 electron masses), and an electron by 28 meV (α = 0.85, with ⟨√m⟩² = 0.2 electron masses). That is Fröhlich's αħω, with ε∞ = 11.0, an ε₀ of about 410, which is too large to be sure of, and a mean polar phonon of 33 meV. The Born charges and ε∞ are by perturbation theory in our DFT code, with r²SCAN.", "The phonons' mean energy is 25 meV. The atoms' root mean square displacements along one axis at 0 and 300 K are, in pm: O 5.7 and 9.0; Se 5.0 and 12.2; Bi 3.5 and 10.3.", "The thermal expansion is left out, since in the learned potential PET-OMAD, which relaxes the structure in place of DFT, some modes change so steeply with strain that the approximation fails by 300 K, as it does near a soft mode or in a very anharmonic crystal. Taken at face value it gives a mean linear coefficient of 28.0 × 10⁻⁶/K.", "Without the expansion there are no totals. At a fixed lattice, the gap changes by +0.062 meV/K near 300 K.", "The phonons were calculated in one supercell, of 80 atoms and with one wave vector for its electrons, and interpolated to a mesh of 20×20×20, with a correction for longer polar waves. Halving that mesh moves the shifts at 0 and 300 K by 30 and 17 meV, and the slope by 0.06 meV/K, so they are rough. The sum's broadening, of 20 meV, makes the polar phonons' part of the slope a tenth or two too steep. Spin–orbit coupling is left out, which with Bi can change an edge and its shift."]}, "run_times": {"this_calculation": ["Our DFT code, r²SCAN single point (5 atoms, 147 k-points): 4 s on 4 vCPUs (AMD EPYC).", "Our DFT code, r²SCAN DFPT permittivity and Born charges with their ground state (5 atoms, 147 k-points, 1,728-point k-mesh for the field's response in a reduced basis): 4.0 min on 16 vCPUs (AMD EPYC).", "The learned potential PET-OMAD, relaxation, and quasi-harmonic phonons in supercells (5-atom unit cell): 51 s on 4 vCPUs (AMD EPYC)."]}}